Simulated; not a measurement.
{"molecule": "AcOEt", "what": "The cross section and rate for the ionisation of ethyl acetate by electrons, with its polarisability, in the gas", "formula": "C4H8O2", "smiles": "CCOC(C)=O", "about": "Each species is calculated as one molecule in vacuum, in its lowest form found. Molecules are chosen to fill series, and some have never been made.", "series": ["The ions of esters, in the gas"], "method": {"structure": "The lowest form found of the neutral, a singlet, from starts that the learned potential OrbMol-v2 proposed. It was relaxed in ωB97X-D3(BJ), in PySCF.", "cross_section": "The binary-encounter-Bethe (BEB) model of Kim and Rudd (Phys. Rev. A 50, 3954), a formula with no fitted constant, on the binding and kinetic energies of Hartree–Fock orbitals from PySCF 2.15.1. Those are in def2-TZVP. The level with the largest share (98%) of the orbital that ωB97X-D3(BJ)'s ion lacks is moved to ωB97M-V's vertical ionisation energy, as is any that lies above that, and the others keep Hartree–Fock's energies, which are often too deep. The rates depend strongly on those levels, so they're rougher than the peak. It's the total over all the ions that a collision gives, but leaves out excitation followed by autoionisation. Orbitals of like energies are listed together.", "on_G₀W₀'s_levels": "The same sum, on ωB97X-D3(BJ)'s orbitals in that basis, with their binding energies from PySCF's G₀W₀ (density-fitted, by analytic continuation), and with no level moved. Each estimates a band of the photoelectron spectrum, without spin–orbit coupling, though beyond about 20 eV a real band often breaks up into satellites. Levels that DFT puts deeper than 40 eV only keep DFT's energies, and are marked so. A level's make-up is Löwdin's, in the free atoms' orbitals.", "dipole_and_polarisability": "ωB97M-V without its VV10 term, in PySCF, with all electrons in x2c-TZVPPall and diffuse functions. The polarisability is the electronic part alone, from the dipole in small static fields."}, "checks_against_measurements": ["On 13 measured peak cross sections of main-group molecules (etchants, CO2 and halides of Si, Ga, Ge and Sn), BEB on Hartree–Fock's levels is off by a mean of 1.54 Å² (20.6%), and it misses the limits that were set beforehand (20% in values, 50% in their differences, and 85% of those with the right sign). Its mean signed error is -9.8%, and its largest is 3.71 Å². Its differences between related molecules are 38% off, and 10 of the 11 that are clearly not zero have the right sign. On those 13, BEB on G₀W₀'s levels is off by 22.7%, and misses the limits too. On 7 more (alcohols, oxides of nitrogen and C2H2), which are too few to judge, the two are off by 12.5% and 20.6%, or 16.1% and 19.5% with a rough value for SiMe4.", "The rates, and the cross sections away from the peak, aren't checked.", "On 240 measured photoelectron bands up to 20 eV, of 50 small closed-shell molecules with no metal (matched in order), G₀W₀ is off by a mean of 0.24 eV (1.6%) and at most 1.0 eV, which passes the limit of 3% that was set beforehand. On 58 measured first bands of closed shells, many with heavy atoms, G₀W₀ is off by a mean of 0.15 eV (1.3%) and at most 0.5 eV, which passes the limit of 3% that was set beforehand. Radicals' aren't checked.", "On 16 measured polarisabilities (of hydrides, halides, three metallocenes and OsO4), ωB97M-V is off by a mean of 0.31 Å³ (3.6%), which passes the limit of 6% that was set beforehand, as do its trends. Its mean signed error is -2.2%, and its largest is 0.93 Å³. Its differences between related molecules are 11% off, and 23 of the 23 that are clearly not zero have the right sign."], "vertical_ionisation_energy_eV": {"ωB97M-V": 10.3, "PBE0-D3(BJ)": 10.14, "r²SCAN-D4": 9.99, "B2GP-PLYP-D3(BJ)": 10.39, "CCSD(T)": 10.44}, "Hartree–Fock_orbitals_[binding_eV,kinetic_eV,electrons]": [[12.1, 62.7, 2, "moved to the ionisation energy"], [12.4, 53.7, 2], [13.6, 38.7, 2], [13.9, 44.3, 2], [14.6, 38.5, 2], [15.0, 34.0, 2], [15.3, 39.8, 2], [15.7, 34.2, 2], [16.5, 28.4, 2], [18.1, 48.3, 2], [18.6, 36.0, 2], [18.7, 52.4, 2], [21.2, 51.3, 2], [23.5, 40.8, 2], [27.1, 38.2, 2], [28.6, 39.7, 2], [36.9, 75.8, 2], [39.6, 67.3, 2], [307.0, 436.0, 8], [559.7, 794.4, 4]], "BEB_cross_section_Å²": {"12 eV": 0.136, "15 eV": 0.675, "20 eV": 2.89, "30 eV": 6.89, "50 eV": 10.7, "70 eV": 11.9, "100 eV": 12.0, "200 eV": 9.99, "500 eV": 6.07, "1000 eV": 3.73}, "its_peak": {"eV": 86, "Å²": 12.1}, "BEB_rate_coefficient_for_Maxwellian_electrons_m³_per_s": {"kT = 2 eV": {"value": 1.2e-16, "with_the_methods'_highest_and_lowest_ionisation_energies": [1.1e-16, 1.3e-16]}, "kT = 3 eV": {"value": 1.2e-15, "with_the_methods'_highest_and_lowest_ionisation_energies": [1.2e-15, 1.3e-15]}, "kT = 5 eV": {"value": 1e-14, "with_the_methods'_highest_and_lowest_ionisation_energies": [1e-14, 1.1e-14]}, "kT = 10 eV": {"value": 6.6e-14, "with_the_methods'_highest_and_lowest_ionisation_energies": [6.6e-14, 6.7e-14]}}, "on_G₀W₀'s_levels": {"G₀W₀_levels_[binding_eV,kinetic_eV,electrons,make-up]": [[10.6, 65.2, 2, "85% O 2p"], [11.3, 57.7, 2, "75% O 2p"], [12.8, 52.4, 2, "44% O 2p, 32% C 2p"], [13.0, 39.5, 2, "42% C 2p, 29% H 1s"], [13.8, 39.5, 2, "63% C 2p, 22% H 1s"], [14.0, 34.4, 2, "48% C 2p, 31% H 1s"], [14.3, 39.9, 2, "49% C 2p, 24% H 1s"], [14.8, 32.2, 2, "55% C 2p, 32% H 1s"], [15.6, 29.0, 2, "62% C 2p, 25% H 1s"], [16.2, 54.9, 2, "52% O 2p, 25% C 2p"], [16.9, 46.5, 2, "43% C 2p, 29% O 2p"], [17.0, 34.1, 2, "51% C 2p, 31% O 2p"], [19.1, 48.1, 2, "31% C 2p, 28% O 2p"], [21.2, 42.4, 2, "35% C 2s, 29% H 1s"], [24.0, 39.0, 2, "51% C 2s, 27% H 1s"], [25.2, 41.2, 2, "51% C 2s, 20% H 1s"], [31.3, 76.8, 2, "61% O 2s, 26% C 2p"], [33.8, 67.5, 2, "55% O 2s, 24% C 2s"], [280.9, 435.5, 8, "99% C 1s", "DFT's"], [523.2, 793.8, 4, "100% O 1s", "DFT's"]], "BEB_cross_section_Å²": {"12 eV": 0.143, "15 eV": 0.979, "20 eV": 3.7, "30 eV": 8.17, "50 eV": 12.3, "70 eV": 13.4, "100 eV": 13.4, "200 eV": 11.0, "500 eV": 6.65, "1000 eV": 4.08}, "its_peak": {"eV": 83, "Å²": 13.6}, "BEB_rate_coefficient_for_Maxwellian_electrons_m³_per_s": {"kT = 2 eV": 1.5e-16, "kT = 3 eV": 1.6e-15, "kT = 5 eV": 1.3e-14, "kT = 10 eV": 7.9e-14}, "agreement": "Its first level, at 10.63 eV, is 3% above ωB97M-V's vertical ionisation energy. Its peak is 12% above that on Hartree–Fock's levels, and its rate at kT = 3 eV is 28% above theirs."}, "in_ωB97M-V": {"dipole_moment_D": 2.06, "mean_polarisability_Å³": 8.8}, "atoms_in_ωB97X-D3(BJ)_Å": "C 0.000 0.000 0.000; C 1.082 -0.971 -0.424; O 2.340 -0.271 -0.388; C 3.425 -0.992 -0.735; C 4.680 -0.159 -0.655; O 3.374 -2.153 -1.064; H 0.182 0.371 1.020; H -0.980 -0.502 -0.017; H -0.042 0.864 -0.680; H 0.918 -1.353 -1.444; H 1.141 -1.843 0.247; H 4.590 0.715 -1.317; H 5.545 -0.767 -0.948; H 4.813 0.215 0.371", "run_times": ["ωB97X-D3(BJ) relaxations of a neutral species, with its vibrations, and its single points in four functionals and with spin–orbit coupling, and its ions at that structure, its Hartree–Fock orbitals and its dipole in small fields, in PySCF (14 atoms): 583 s on 4 vCPUs (AMD EPYC).", "ωB97X-D3(BJ) single points of a neutral and its cation, with the neutral's Hartree–Fock orbitals and G0W0 levels, in PySCF (14 atoms): 36 s on 4 vCPUs (AMD EPYC)."]}